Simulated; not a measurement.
{"formula": "Ca3P4O13", "space_group": "C2/c", "property": "Bader charges", "method": {"name": "r²SCAN, with Bader's analysis of the density", "program": "our DFT code", "known_error": "In our tests on over 100 crystals, our DFT code's and VASP's mean charges of an element differed by 0.01 e in the median, and by about 0.3 e at most, in perchlorates, where our DFT code's match a calculation with all the electrons."}, "notes": ["Sites are numbered by element in the order of the structure's list, and are given only where an element's atoms differ by 0.05 e or more.", "A Bader charge is not an oxidation state: in a salt it's usually smaller, and in an alloy it also counts how the atoms share the space.", "Our own script averages the atoms' charges, and gives any maximum of the density on a bond between two like atoms of a non-metal or metalloid to those atoms.", "The remaining notes are on the crystal's structure and ground state.", "The gap in r²SCAN is typically 20 to 30% too narrow, by our tests."], "structure": {"cell": {"a": 13.632, "b": 8.175, "c": 9.371, "beta": 108.43}, "sites": [["Ca", "4e", 0, 0.0724, 0.25], ["Ca", "8f", 0.2059, 0.2031, 0.6871], ["P", "8f", 0.0852, 0.196, 0.9802], ["P", "8f", 0.1099, 0.473, 0.3546], ["O", "4e", 0, 0.4066, 0.25], ["O", "8f", 0.0271, 0.1438, 0.5829], ["O", "8f", 0.0822, 0.3937, 0.9546], ["O", "8f", 0.1489, 0.1155, 0.8932], ["O", "8f", 0.1286, 0.178, 0.1495], ["O", "8f", 0.1585, 0.3266, 0.4448], ["O", "8f", 0.1703, 0.4604, 0.7597]], "relaxed_in": "r²SCAN", "starting_structure": "a calculated one from the Open Quantum Materials Database"}, "values": {"mean_charges_e": {"Ca": 1.69, "P": 3.88, "O": -1.58}, "charges_of_unlike_sites_e": {"O1": -1.62, "O2": -1.58, "O3": -1.62, "O4": -1.58, "O5": -1.57, "O6": -1.57, "O7": -1.56}, "mean_basin_volumes_Å3": {"Ca": 12.3, "P": 2.8, "O": 15.4}}, "ground_state": {"method": "r²SCAN", "program": "our DFT code", "energy_above_hull_meV_per_atom": 26, "magnetic_order": "none"}, "run_times": {"this_property": ["Our DFT code, r²SCAN single point with Bader charges (40 atoms, 84 k-points): 26 s on 16 vCPUs (AMD EPYC)."]}}